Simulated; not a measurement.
{"series": "Ions by the loss of SMe from Te(SMe)X, in the gas", "what_changes": "the ligand X", "about": "These values are gathered from the members' own records, and the series may have further members that aren't given here. A pair of members is compared in the methods that have both. The methods disagree on it if two put it in opposite orders, each by more than any stated margin, and it's otherwise too close to tell if one is within that margin. Signs are counted likewise. A percentage is null where the mean size is within the margin. Agreement between methods doesn't show that they're right.", "quantities": [{"quantity": "the threshold at 0 K of dissociative attachment, with the electron on what is lost, in eV", "methods_and_checks": ["A threshold is the least energy that an electron has to bring for the parts at rest, with no barrier or resonance calculated, and a negative one means that the step gives out energy. Single points in PySCF, in a triple-zeta basis with diffuse functions (quadruple zeta for CCSD(T)), on ωB97X-D3(BJ) structures, with a shared spin–orbit shift and, unless the value is vertical, zero-point energy. A member may never have been made. Each ion has the lowest form that any start reached. Other isomers weren't searched for, and may lie lower. Thresholds of attachment aren't checked against measurements."], "members": [{"member": "e⁻ + TeH(SMe) → TeH + SMe⁻ (X = H)", "ωB97M-V": 0.21, "PBE0-D3(BJ)": 0.39, "r²SCAN-D4": 0.31, "B2GP-PLYP-D3(BJ)": 0.3, "CCSD(T)": 0.22}, {"member": "e⁻ + TeMe(SMe) → TeMe + SMe⁻ (X = Me)", "ωB97M-V": 0.29, "PBE0-D3(BJ)": 0.46, "r²SCAN-D4": 0.39, "B2GP-PLYP-D3(BJ)": 0.39, "CCSD(T)": 0.31}, {"member": "e⁻ + TeCl(SMe) → TeCl + SMe⁻ (X = Cl)", "ωB97M-V": 0.36, "PBE0-D3(BJ)": 0.56, "r²SCAN-D4": 0.51, "B2GP-PLYP-D3(BJ)": 0.47, "CCSD(T)": 0.38}, {"member": "e⁻ + Te(SMe)2 → Te(SMe) + SMe⁻ (X = SMe, methanethiolato)", "ωB97M-V": 0.3, "PBE0-D3(BJ)": 0.43, "r²SCAN-D4": 0.33, "B2GP-PLYP-D3(BJ)": 0.38, "CCSD(T)": 0.31}], "agreement": {"margin": 0.05, "all methods": {"on_each_member's_sign": {"agree": 4, "disagree": 0}, "on_each_pair's_order": {"agree": 4, "disagree": 0, "too_close_to_tell": 2}}, "PBE0-D3(BJ) against ωB97M-V": {"on_each_member's_sign": {"agree": 4, "disagree": 0}, "on_each_pair's_order": {"agree": 4, "disagree": 0, "too_close_to_tell": 2}, "mean_difference": 0.17, "mean_absolute_difference_as_percent_of_the_mean_size": 58.6, "mean_absolute_difference_in_changes_between_members_as_percent_of_their_mean_size": 47.8}, "r²SCAN-D4 against ωB97M-V": {"on_each_member's_sign": {"agree": 4, "disagree": 0}, "on_each_pair's_order": {"agree": 4, "disagree": 0, "too_close_to_tell": 2}, "mean_difference": 0.095, "mean_absolute_difference_as_percent_of_the_mean_size": 32.8, "mean_absolute_difference_in_changes_between_members_as_percent_of_their_mean_size": 78.3}, "B2GP-PLYP-D3(BJ) against ωB97M-V": {"on_each_member's_sign": {"agree": 4, "disagree": 0}, "on_each_pair's_order": {"agree": 5, "disagree": 0, "too_close_to_tell": 1}, "mean_difference": 0.095, "mean_absolute_difference_as_percent_of_the_mean_size": 32.8, "mean_absolute_difference_in_changes_between_members_as_percent_of_their_mean_size": 21.7}, "CCSD(T) against ωB97M-V": {"on_each_member's_sign": {"agree": 4, "disagree": 0}, "on_each_pair's_order": {"agree": 5, "disagree": 0, "too_close_to_tell": 1}, "mean_difference": 0.015, "mean_absolute_difference_as_percent_of_the_mean_size": 5.2, "mean_absolute_difference_in_changes_between_members_as_percent_of_their_mean_size": 8.7}}}, {"quantity": "the threshold at 0 K of dissociative ionisation, in eV", "methods_and_checks": ["A threshold is the least energy that an electron has to bring for the parts at rest, with no barrier or resonance calculated, and a negative one means that the step gives out energy. Single points in PySCF, in a triple-zeta basis with diffuse functions (quadruple zeta for CCSD(T)), on ωB97X-D3(BJ) structures, with a shared spin–orbit shift and, unless the value is vertical, zero-point energy. A member may never have been made. Each ion has the lowest form that any start reached. Other isomers weren't searched for, and may lie lower. The check that follows covers only the members that are marked as within it. On 16 measured thresholds of dissociative ionisation (of halomethanes, three hydrides and three carbonyls), ωB97M-V is off by a mean of 0.25 eV (2.1%), which passes the limit of 3% that was set beforehand, as do its trends."], "members": [{"member": "e⁻ + TeH(SMe) → TeH⁺ + SMe + 2 e⁻ (X = H)", "ωB97M-V": 11.07, "PBE0-D3(BJ)": 11.14, "r²SCAN-D4": 11.07, "B2GP-PLYP-D3(BJ)": 11.0, "CCSD(T)": 11.02}, {"member": "e⁻ + TeMe(SMe) → TeMe⁺ + SMe + 2 e⁻ (X = Me)", "ωB97M-V": 10.46, "PBE0-D3(BJ)": 10.48, "r²SCAN-D4": 10.4, "B2GP-PLYP-D3(BJ)": 10.41, "CCSD(T)": 10.45}, {"member": "e⁻ + TeCl(SMe) → TeCl⁺ + SMe + 2 e⁻ (X = Cl)", "ωB97M-V": 11.04, "PBE0-D3(BJ)": 11.08, "r²SCAN-D4": 10.99, "B2GP-PLYP-D3(BJ)": 11.01, "CCSD(T)": 11.04}, {"member": "e⁻ + Te(SMe)2 → Te(SMe)⁺ + SMe + 2 e⁻ (X = SMe, methanethiolato)", "note": "The singlet of Te(SMe)⁺ lies too close to its triplet to be sure of its spin.", "ωB97M-V": 10.3, "PBE0-D3(BJ)": 10.28, "r²SCAN-D4": 10.15, "B2GP-PLYP-D3(BJ)": 10.23, "CCSD(T)": 10.31}], "agreement": {"margin": 0.05, "all methods": {"on_each_member's_sign": {"agree": 4, "disagree": 0}, "on_each_pair's_order": {"agree": 5, "disagree": 0, "too_close_to_tell": 1}}, "PBE0-D3(BJ) against ωB97M-V": {"on_each_member's_sign": {"agree": 4, "disagree": 0}, "on_each_pair's_order": {"agree": 5, "disagree": 0, "too_close_to_tell": 1}, "mean_difference": 0.0275, "mean_absolute_difference_as_percent_of_the_mean_size": 0.3, "mean_absolute_difference_in_changes_between_members_as_percent_of_their_mean_size": 10.0}, "r²SCAN-D4 against ωB97M-V": {"on_each_member's_sign": {"agree": 4, "disagree": 0}, "on_each_pair's_order": {"agree": 5, "disagree": 0, "too_close_to_tell": 1}, "mean_difference": -0.065, "mean_absolute_difference_as_percent_of_the_mean_size": 0.6, "mean_absolute_difference_in_changes_between_members_as_percent_of_their_mean_size": 15.9}, "B2GP-PLYP-D3(BJ) against ωB97M-V": {"on_each_member's_sign": {"agree": 4, "disagree": 0}, "on_each_pair's_order": {"agree": 5, "disagree": 0, "too_close_to_tell": 1}, "mean_difference": -0.055, "mean_absolute_difference_as_percent_of_the_mean_size": 0.5, "mean_absolute_difference_in_changes_between_members_as_percent_of_their_mean_size": 4.8}, "CCSD(T) against ωB97M-V": {"on_each_member's_sign": {"agree": 4, "disagree": 0}, "on_each_pair's_order": {"agree": 5, "disagree": 0, "too_close_to_tell": 1}, "mean_difference": -0.0125, "mean_absolute_difference_as_percent_of_the_mean_size": 0.2, "mean_absolute_difference_in_changes_between_members_as_percent_of_their_mean_size": 6.6}}}, {"quantity": "the threshold at 0 K of dissociative attachment, with the electron on what remains, in eV", "methods_and_checks": ["A threshold is the least energy that an electron has to bring for the parts at rest, with no barrier or resonance calculated, and a negative one means that the step gives out energy. Single points in PySCF, in a triple-zeta basis with diffuse functions (quadruple zeta for CCSD(T)), on ωB97X-D3(BJ) structures, with a shared spin–orbit shift and, unless the value is vertical, zero-point energy. A member may never have been made. Each ion has the lowest form that any start reached. Other isomers weren't searched for, and may lie lower. Thresholds of attachment aren't checked against measurements."], "members": [{"member": "e⁻ + TeH(SMe) → TeH⁻ + SMe (X = H)", "ωB97M-V": 0.04, "PBE0-D3(BJ)": 0.1, "r²SCAN-D4": 0.02, "B2GP-PLYP-D3(BJ)": 0.08, "CCSD(T)": 0.02}, {"member": "e⁻ + TeMe(SMe) → TeMe⁻ + SMe (X = Me)", "ωB97M-V": 0.47, "PBE0-D3(BJ)": 0.55, "r²SCAN-D4": 0.48, "B2GP-PLYP-D3(BJ)": 0.52, "CCSD(T)": 0.45}, {"member": "e⁻ + TeCl(SMe) → TeCl⁻ + SMe (X = Cl)", "ωB97M-V": -0.15, "PBE0-D3(BJ)": -0.01, "r²SCAN-D4": -0.03, "B2GP-PLYP-D3(BJ)": -0.07, "CCSD(T)": -0.14}, {"member": "e⁻ + Te(SMe)2 → Te(SMe)⁻ + SMe (X = SMe, methanethiolato)", "ωB97M-V": 0.17, "PBE0-D3(BJ)": 0.27, "r²SCAN-D4": 0.22, "B2GP-PLYP-D3(BJ)": 0.23, "CCSD(T)": 0.15}], "agreement": {"margin": 0.05, "all methods": {"on_each_member's_sign": {"agree": 2, "disagree": 0, "too_close_to_tell": 2}, "on_each_pair's_order": {"agree": 5, "disagree": 0, "too_close_to_tell": 1}}, "PBE0-D3(BJ) against ωB97M-V": {"on_each_member's_sign": {"agree": 2, "disagree": 0, "too_close_to_tell": 2}, "on_each_pair's_order": {"agree": 6, "disagree": 0}, "mean_difference": 0.095, "mean_absolute_difference_as_percent_of_the_mean_size": 45.8, "mean_absolute_difference_in_changes_between_members_as_percent_of_their_mean_size": 13.1}, "r²SCAN-D4 against ωB97M-V": {"on_each_member's_sign": {"agree": 2, "disagree": 0, "too_close_to_tell": 2}, "on_each_pair's_order": {"agree": 5, "disagree": 0, "too_close_to_tell": 1}, "mean_difference": 0.04, "mean_absolute_difference_as_percent_of_the_mean_size": 24.1, "mean_absolute_difference_in_changes_between_members_as_percent_of_their_mean_size": 23.1}, "B2GP-PLYP-D3(BJ) against ωB97M-V": {"on_each_member's_sign": {"agree": 3, "disagree": 0, "too_close_to_tell": 1}, "on_each_pair's_order": {"agree": 6, "disagree": 0}, "mean_difference": 0.0575, "mean_absolute_difference_as_percent_of_the_mean_size": 27.7, "mean_absolute_difference_in_changes_between_members_as_percent_of_their_mean_size": 6.5}, "CCSD(T) against ωB97M-V": {"on_each_member's_sign": {"agree": 3, "disagree": 0, "too_close_to_tell": 1}, "on_each_pair's_order": {"agree": 6, "disagree": 0}, "mean_difference": -0.0125, "mean_absolute_difference_as_percent_of_the_mean_size": 8.4, "mean_absolute_difference_in_changes_between_members_as_percent_of_their_mean_size": 4.5}}}]}